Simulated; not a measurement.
{"formula": "IrPS", "space_group": "Pca2_1", "property": "elastic stiffness", "method": {"name": "r²SCAN, from the stresses under strains of about 1% with the atoms relaxed, at 0 K", "program": "dft", "known_error": "In our tests of r²SCAN on semiconductors and insulators without moments, the bulk modulus was typically 6% from the measured one (167 crystals), and the shear modulus 4%, mostly too high (57)."}, "notes": ["The constants are the independent ones, in Voigt's notation, with x along a and y in the plane of a and b.", "The first three moduli are a polycrystal's, as Hill's means of Reuss's and Voigt's bounds, and they give the sound speeds and the Debye temperature. The hydrostatic bulk modulus is a single crystal's, in the limit of zero pressure. The minimum conductivity is Cahill's estimate of what vibrations alone would carry in the same solid fully disordered, at high temperature, and isn't the crystal's.", "An elastically stable crystal can still have unstable vibrations.", "The values leave out spin–orbit coupling.", "The remaining notes are on the crystal's structure and ground state.", "The gap in r²SCAN is typically 20 to 30% too narrow, by our tests.", "With spin–orbit coupling a gap in r²SCAN is usually too narrow, so it needn't be nearer the real one than the gap without."], "structure": {"cell": {"a": 5.666, "b": 5.691, "c": 5.652}, "sites": [["Ir", "4a", 0.008, 0.2417, 0], ["P", "4a", 0.112, 0.1337, 0.3848], ["S", "4a", 0.1095, 0.642, 0.105]], "relaxed_in": "r²SCAN", "starting_structure": "a calculated one from the Open Quantum Materials Database"}, "values": {"bulk_modulus_GPa": 201, "shear_modulus_GPa": 137, "young_modulus_GPa": 335, "poisson_ratio": 0.22, "elastically_stable": true, "elastic_constants_GPa": {"C11": 455, "C12": 75.4, "C13": 77.8, "C22": 438, "C23": 76.0, "C33": 463, "C44": 110, "C55": 110, "C66": 111}, "density_g_per_cm3": 9.3, "hydrostatic_bulk_modulus_GPa": 201, "bulk_modulus_bounds_GPa": [201, 201], "shear_modulus_bounds_GPa": [132, 142], "universal_anisotropy_index": 0.34, "bulk_over_shear_modulus": 1.47, "young_moduli_along_x_y_z_GPa": [432, 417, 440], "linear_compressibilities_along_x_y_z_per_TPa": [1.64, 1.72, 1.6], "longitudinal_sound_speed_km_per_s": 6.43, "transverse_sound_speed_km_per_s": 3.84, "mean_sound_speed_km_per_s": 4.25, "debye_temperature_K": 511, "minimum_lattice_thermal_conductivity_W_per_m_K": 1.3}, "measured": ["Measured on IrPS (pyrite type): density 9.4 g/cm³ (298 K, X-ray density)."], "ground_state": {"method": "r²SCAN", "program": "dft", "energy_above_hull_meV_per_atom": 0, "magnetic_order": "none"}, "run_times": {"this_property": ["r²SCAN relaxation in a fixed cell for the elastic constants, 6 runs (12 atoms, 96 k-points): from 11 s (4 steps) to 22 s (5 steps) on 16 vCPUs (Intel Xeon), summing to 1.8 min."]}}